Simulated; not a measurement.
{"property": "capture of carriers at a defect's level", "host": "β-Si₃N₄", "formula": "Si3N4", "space_group": "P6_3/m", "defect": "Hf on a site of Si next to a vacancy of Si", "symbol": "Hf_Si–v_Si", "level": "(-2/-3)", "method": "Every value is calculated by DFT, and not measured, in our plane-wave PAW DFT code. Each is under its method's name: the screened hybrid HSE06; DD-r²SCAN, which is r²SCAN with a share of 1/ε∞ = 0.248 of unscreened exact exchange; the middle-range hybrid HISS; or plain r²SCAN, whose gap is too narrow. The cell has 168 sites, on r²SCAN's lattice, with one mean-value k-point and smooth cutoffs centred on 480 eV (HSE06 and HISS) and 510 eV (DD-r²SCAN and r²SCAN). Each charge's start came from a search of many sites, shapes and spins in r²SCAN and HSE06, on an earlier build. HSE06 relaxed those starts. To find two states that a downhill path joins, one charge's structure is then given the other charge and relaxed. Each method relaxed both states at those spins, and followed each along the line through the minima, with closed shells kept unpolarised. Lower electronic states were searched for at both minima's structures, and not at the other points. The points take a looser SCF tolerance than the default, which moved a test's energy by under 0.2 meV. Where the carrier leaves its orbital on the defect, the difference of the two curves is extended as a straight line. Levels have Kumagai and Oba's correction (Phys. Rev. B 89, 195205), and count from that method's own band edges. The ions beyond the cell are added, as a second vibration that a point charge displaces, to the relaxation energies, Huang–Rhys factors, light, barriers and cross-sections. Cross-sections follow Alkauskas, Yan and Van de Walle (Phys. Rev. B 90, 075202), on each method's anharmonic curves. All take HSE06's electron–phonon coupling with the bands within 26 meV of the edge, uncorrected for the cell's charge, and a point charge's Sommerfeld factor at HSE06's harmonic mean mass. That analysis is by our own code. There is no spin–orbit coupling, dispersion term, vibrational entropy or narrowing of the gap by vibrations.", "lab_check": {"result": "This kind missed most of the marks that were set before it was compared with measurements. Only its levels passed. The figures are HSE06's, mostly for Si, Ge and GaN, and no gate oxide or silicon nitride was checked.", "levels": "Passed in HSE06 and DD-r²SCAN, and missed in the other two. 55 of 57 were found, and missed by 0.13 eV on average (10% of the gap), and by up to 0.67. DD-r²SCAN's missed by 0.13, HISS's by 0.18 and r²SCAN's by 0.28. Differences within a host missed by 0.14 eV, which is 90% of their mean size, though those over 0.2 eV had the right sign in 93% of pairs. The only three in oxides (Ga₂O₃ and ZnO) were all about 0.4 eV too shallow (34 to 71% of their depth). HSE06's gaps of GaN and AlN are 8% too narrow, and the other hybrids' 5 to 16% too wide. Oxides' gaps may be further off.", "relaxation_energies": "Missed. 20 were too large by 0.17 eV on average (53% of the measured mean), as an offset and not a factor, and the other hybrids' were larger still. In GaN about 0.07 eV of that comes from how the measured ones are defined. Changes within a host were good to 28%, and those over 0.1 eV had the right sign in 96% of pairs. Ten phonon energies were 37% too low, largely as they leave out the ions beyond the cell.", "light": "Missed. All 16 energies were too low, by 0.45 eV on average (17%; DD-r²SCAN's missed by 12% and HISS's by 11%) and by up to 1.3 in ZnO, though changes over 0.2 eV within a host all had the right sign. Ten widths in GaN were within 11% on average, but their order was unreliable.", "cross_sections": "Missed badly. 30 of 44 got a value. The 16 that release under three times their relaxation energy were off by a median factor of 10, and by up to 10⁵. The other 14 were off by a median factor of about 6,000, and by up to 10¹⁰ or more, nearly all too low, as were all 7 at attractive centres.", "barriers": "Missed. The cross-sections' own had a value for only 11, which missed by 0.02 eV on average, or as much as their size. Of the 16 classical barriers on the curves, 8 were under 0.1 eV, and the rest were 0.12 to 2.3 eV. So a high barrier or a small cross-section here doesn't show that the real capture is slow."}, "known_error": "A random sample, of 69 levels of 25 defects, was repeated in HSE06 in a cell about twice as large, at one k-point. In gaps over 2 eV the levels moved by 0.3% of the gap on average, the relaxation energies by 1.5% of their mean and the barriers by 5% of theirs. In narrower gaps those were 1.3%, 7% and 27%, the last mostly in a few cases. Cross-sections typically moved under twofold, but at worst by over 10⁵ (in Ge). By the later, fuller set of those repeats, about one in nine distances between the minima, and one in seven Huang–Rhys factors, moved by 10% or more. Searching 26 crossings in all coordinates changed their barriers by about 20% of their mean, and lowered 5 by over 0.1 eV. In a small cell, VASP's HSE06 repeated 172 sums of the two relaxation energies to 0.3% of their mean in the wider gaps, and to 0.5% in the narrower. In one more it ended in another electronic state, and was 55% higher. A barrier that rests on an extended curve is rough. Searching 61 defects again, with three times the random moves, found a lower state at 7 of their 183 stable charges (4%).", "definitions": "Q is the mass-weighted distance along the straight line from the higher charge's minimum (x = 0) to the lower's (x = 1). A charge's relaxation energy is its energy at the other's structure above its own minimum. Its phonon energy is from the cell's curvature along Q about that minimum, and its Huang–Rhys factor counts the phonons in its relaxation. A barrier on the curves is the least classical energy at which the two states meet, with the carrier at its band's edge. Tunnelling or a crossing off the line can make a real activation energy far lower, and a repulsive centre's field adds to it. Marcus's is (released − λ)²/4λ, for the mean relaxation energy λ, where the two are within twofold. A capture is inverted if it releases more than the final charge's relaxation energy. Light's energies are vertical ones, between the level and that band's edge. They're given where they lie in the gap and both charges keep the carrier on the defect, and don't show that it glows. A width is at half height, for a Gaussian. It takes one vibration along the line for all those in the cell, and so is narrower than they would give wherever soft and stiff ones both take part. A cross-section is for direct capture by many phonons alone, into one final structure, and is the coefficient over √(3kT/m), with the density-of-states mass. It leaves out capture through excited or hydrogen-like states, other vibrations, Auger capture and light, so a real one can be far larger. The carrier is taken to be in its band, though many oxides trap holes by themselves. A host's atom between the sites, with an empty site beside it, has sometimes just swung aside by about 1 Å, with its bonds whole. A small v is a vacancy.", "notes_with_values_in_HSE06_unless_they_name_another_method": ["Some of these results are doubtful; see the notes after them."], "band_gap_eV": {"HSE06": 5.77, "DD-r²SCAN": 6.95, "HISS": 6.62, "r²SCAN": 4.99}, "level_above_valence_band_eV": {"HSE06": 1.79, "DD-r²SCAN": 2.43, "HISS": 2.36, "r²SCAN": 1.25}, "distance_between_the_minima_u½Å": {"HSE06": 1.61, "DD-r²SCAN": 1.65, "HISS": 1.62, "r²SCAN": 1.29}, "longest_move_of_an_atom_Å": {"HSE06": 0.15, "DD-r²SCAN": 0.16, "HISS": 0.16, "r²SCAN": 0.1}, "part_of_each_relaxation_energy_from_ions_beyond_the_cell_eV": 0.21, "states": [{"charge": -2, "net_spin_μB": 0, "structure_in_HSE06": "One Hf lies between the sites, with 6 N at 1.93 to 2.67 Å. A 4-fold site of Si is empty, 1.49 Å from the Hf. A 4-fold site of Si is empty, 1.64 Å from the Hf. The two empty sites are 2.91 Å apart.", "relaxation_is_a_rough_one_from_an_extended_curve_in": "r²SCAN", "relaxation_energy_eV": {"HSE06": 0.68, "DD-r²SCAN": 0.88, "HISS": 0.95, "r²SCAN": 0.36}, "phonon_energy_meV": {"HSE06": 44, "DD-r²SCAN": 47, "HISS": 50, "r²SCAN": 36}, "Huang_Rhys_factor": {"HSE06": 12.0, "DD-r²SCAN": 16.0, "HISS": 17.0, "r²SCAN": 5.9}}, {"charge": -3, "net_spin_μB": 1, "structure_in_HSE06": "One Hf lies between the sites, with 6 N at 1.92 to 2.69 Å. A 4-fold site of Si is empty, 1.56 Å from the Hf. A 4-fold site of Si is empty, 1.56 Å from the Hf. The two empty sites are 2.91 Å apart.", "relaxation_energy_eV": {"HSE06": 0.79, "DD-r²SCAN": 0.92, "HISS": 0.99, "r²SCAN": 0.57}, "phonon_energy_meV": {"HSE06": 46, "DD-r²SCAN": 49, "HISS": 51, "r²SCAN": 44}, "Huang_Rhys_factor": {"HSE06": 14.0, "DD-r²SCAN": 16.0, "HISS": 17.0, "r²SCAN": 9.8}}], "electron_capture": {"reaction": "Hf_Si–v_Si(-2) + e⁻ → Hf_Si–v_Si(-3)", "centre": "repulsive", "energy_released_eV": {"HSE06": 3.97, "DD-r²SCAN": 4.52, "HISS": 4.27, "r²SCAN": 3.74}, "barrier_rests_on_an_extended_curve_in": "HSE06, DD-r²SCAN, HISS and r²SCAN", "barrier_on_the_curves_eV": {"HSE06": "over 2.5", "DD-r²SCAN": "over 2.5", "HISS": "over 2.5", "r²SCAN": "over 2.5"}, "Marcus's_barrier_eV": {"HSE06": "over 2.5", "DD-r²SCAN": "over 2.5", "HISS": "over 2.5", "r²SCAN": "over 2.5"}, "emitted_light_eV": {"HSE06": 3.18, "DD-r²SCAN": 3.6, "HISS": 3.28, "r²SCAN": 3.17}, "its_width_at_0_K_eV": {"HSE06": 0.51, "DD-r²SCAN": 0.55, "HISS": 0.59, "r²SCAN": 0.49}, "absorbed_light_that_frees_the_carrier_eV": {"HSE06": 4.65, "DD-r²SCAN": 5.41, "HISS": 5.22}, "doubts_on_the_cross_section": "In HSE06 the capture releases over three times its relaxation energy, where one vibration gives far too little, and other routes usually take over. A point charge overstates the repulsion of so heavy or weakly screened a carrier.", "direct_multiphonon_cross_section_at_300_K_cm²": {"HSE06": "under 1e-24", "DD-r²SCAN": "under 1e-24", "HISS": "under 1e-24", "r²SCAN": "under 1e-24"}, "in_HSE06": {"coupling_eV_per_u½Å": 0.0083, "coupling_taken_at": "Hf_Si–v_Si(-2)", "Sommerfeld_factor_at_300_K": 1.1e-05}}, "hole_capture": {"reaction": "Hf_Si–v_Si(-3) + h⁺ → Hf_Si–v_Si(-2)", "centre": "attractive", "energy_released_eV": {"HSE06": 1.79, "DD-r²SCAN": 2.43, "HISS": 2.36, "r²SCAN": 1.25}, "barrier_rests_on_an_extended_curve_in": "HSE06, DD-r²SCAN, HISS and r²SCAN", "Marcus's_barrier_eV": {"HSE06": 0.38, "DD-r²SCAN": 0.64, "HISS": 0.49, "r²SCAN": 0.33}, "emitted_light_eV": {"HSE06": 1.12, "DD-r²SCAN": 1.54, "HISS": 1.4}, "its_width_at_0_K_eV": {"DD-r²SCAN": 0.54, "HISS": 0.57}, "absorbed_light_that_frees_the_carrier_eV": {"HSE06": 2.59, "DD-r²SCAN": 3.35, "HISS": 3.35, "r²SCAN": 1.82}, "doubts_on_the_cross_section": "An attractive centre often captures much faster through its hydrogen-like states.", "direct_multiphonon_cross_section_at_300_K_cm²": {"HSE06": 3.3e-15, "DD-r²SCAN": 1.8e-17, "HISS": 2.5e-16, "r²SCAN": 2.7e-15}, "its_range_among_the_hybrids_in_decades": 2.3, "in_HSE06": {"coupling_eV_per_u½Å": 0.09, "coupling_taken_at": "Hf_Si–v_Si(-2)", "Sommerfeld_factor_at_300_K": 62.0, "coefficient_at_300_K_cm³_per_s": 3.8e-08, "cross_section_cm²": {"150 K": 3.7e-15, "450 K": 4.5e-15}, "its_activation_energy_near_300_K_eV": 0.01}}, "agreement_between_methods": {"the_level_lies": {"in the gap's lower half": "HSE06, DD-r²SCAN, HISS and r²SCAN"}, "the_lower_barrier_on_the_curves_is": {"the hole's": "HSE06, DD-r²SCAN, HISS and r²SCAN"}, "the_electron's_capture_is": {"inverted": "HSE06, DD-r²SCAN, HISS and r²SCAN"}, "the_hole's_capture_is": {"inverted": "HSE06, DD-r²SCAN, HISS and r²SCAN"}, "range_of_λ_among_the_hybrids_as_percent_of_its_mean": 27}, "atoms_in_HSE06": {"orbital_that_takes_the_carrier": "By Löwdin's projections at x = 0.5 and one k-point, which can make like atoms differ, it has 68% on N5 (mostly p) and 7% on N10 (mostly p), and 3% on the half of the atoms that is furthest from the defect.", "bonds_and_near_distances_that_change_most_Å_from_-2_to_-3": ["N5–Si2 1.704 → 1.633", "N2–N5 3.145 → 3.075", "Si1–N5 1.704 → 1.636", "N6–N5 3.058 → 2.991", "N6–N3 3.279 → 3.332", "Si1–N11 1.751 → 1.787", "Si2–N9 1.716 → 1.752", "Si1–N8 1.725 → 1.761", "N7–Hf1 2.113 → 2.146"], "shortest_distances_between_a_vacancy's_neighbours_Å": ["N–N 2.97 → 2.97 (2.91 in the perfect crystal)", "N–N 2.98 → 3.03 (2.78 in the perfect crystal)", "N–N 3.06 → 2.99 (2.91 in the perfect crystal)", "N–N 3.06 → 3.03 (2.78 in the perfect crystal)", "N–N 3.07 → 3.07 (2.84 in the perfect crystal)", "N–N 3.10 → 3.12 (2.81 in the perfect crystal)"], "columns": "atom | place at x = 0, in Å from the defect's middle | move to x = 1, in Å | moments at x = 0 and 1, in μB | Bader charges likewise", "nearest_atoms": ["Hf1 | 0.02 -0.39 0.05 | 0.01 0.01 -0.07 | -0.04 0.04 | 2.53 2.53", "N1 | -0.02 1.22 2.91 | 0.01 0.01 0.02 | -0.09 0.07 | -2.25 -2.27", "N2 | 1.45 -0.93 -1.45 | 0.03 -0.04 0.01 | 0.02 0.00 | -2.25 -2.26", "N3 | -1.53 -0.94 -1.37 | -0.02 -0.01 0.00 | -0.01 0.01 | -2.26 -2.27", "N4 | 1.50 -0.98 1.40 | -0.02 0.01 -0.01 | 0.00 0.00 | -2.25 -2.26", "N5 | -0.13 1.26 -3.07 | 0.12 -0.03 0.08 | 0.68 0.07 | -1.70 -2.27", "N6 | 0.18 1.53 -0.04 | 0.05 0.00 0.02 | -0.65 0.64 | -1.50 -1.51", "N7 | -1.56 -0.95 1.33 | 0.02 0.01 -0.01 | -0.01 0.01 | -2.26 -2.27", "Si1 | -0.01 0.19 -4.39 | 0.00 0.05 0.10 | 0.05 0.01 | 3.19 3.18", "Si2 | -0.20 2.96 -2.92 | -0.01 -0.11 -0.01 | 0.04 0.01 | 3.19 3.18", "N8 | 1.38 -0.84 -4.37 | -0.01 0.00 -0.01 | 0.01 0.00 | -2.39 -2.39", "N9 | 1.40 3.59 -2.92 | -0.02 0.00 0.00 | 0.01 0.00 | -2.40 -2.40", "N10 | -1.06 3.35 -4.39 | 0.01 0.05 -0.01 | 0.07 0.00 | -2.35 -2.40", "N11 | -0.06 1.13 -5.86 | -0.01 0.01 0.03 | 0.00 0.00 | -2.40 -2.40"]}, "curves_in_HSE06": {"columns": "x | Q in u½Å | the cell's energy in eV above its own minimum, of Hf_Si–v_Si(-2) | of Hf_Si–v_Si(-3). Brackets mark a point that the curve leaves out, as one charge's electrons are changing their state there or before it, and a dash one that wasn't obtained.", "points": ["-2.09 | -3.36 | 2.587 | (4.219)", "-1.52 | -2.44 | 1.393 | (2.836)", "-0.99 | -1.60 | 0.599 | (1.853)", "-0.49 | -0.79 | 0.146 | (1.154)", "0.00 | 0.00 | 0.000 | 0.589", "0.25 | 0.40 | 0.037 | 0.345", "0.50 | 0.80 | 0.144 | 0.158", "0.75 | 1.21 | 0.307 | 0.040", "1.00 | 1.61 | (0.469) | 0.000", "1.47 | 2.36 | (0.658) | 0.145", "1.95 | 3.14 | (1.118) | 0.601", "2.45 | 3.94 | – | 1.396", "2.98 | 4.80 | – | 2.591"]}, "host_crystal": {"primitive_cell_Å": ["0.0000 0.0000 -2.9061", "3.8027 -6.5865 0.0000", "-7.6055 0.0000 0.0000"], "supercell_matrix": [[0, 2, 1], [0, 1, -1], [-4, -1, 0]], "nearest_image_Å": 13.2, "means_over_directions_in_r²SCAN": {"optical_permittivity": 4.02, "static_permittivity": 7.75, "mean_longitudinal_optical_phonon_meV": 130}, "masses_of_one_band_and_valley_in_HSE06": {"electron": {"density_of_states": 0.71, "harmonic_mean": 0.47}, "hole": {"density_of_states": 1.0, "harmonic_mean": 0.96}}}, "notes_on_the_results": {"notes_with_values_in_HSE06_unless_they_name_another_method": ["This Hf_Si–v_Si(-2) lies 1.23 eV above the lowest that was found at that charge, and so is metastable. The level between the two charges' lowest states is at 3.03 eV from the valence band's edge.", "In Hf_Si–v_Si(-2), Hf has left its site.", "Hf_Si–v_Si(-2) has opposed moments, and may be a broken-symmetry stand-in for its true spin state.", "In Hf_Si–v_Si(-3), Hf has left its site.", "Hf_Si–v_Si(-3) is never the lowest charge (a negative U), by at least 0.23 eV: -2 and -4 are equal at 2.79 eV from the valence band's edge.", "In HSE06, DD-r²SCAN, HISS and r²SCAN Hf_Si–v_Si(-3) changes its electronic state on the way to the conduction band, probably as its remaining hole hops to the carrier's atom. Its curve is extended from before that change.", "In HSE06 the carrier changes its orbital on the defect between the minima. The curves keep to one orbital, so barriers beyond that change are less sure."]}, "run_times": ["HSE06 relaxation and search for lower electronic states in our DFT code, 4 runs (167 atoms): 19 to 90 s each on one H100.", "HSE06 in our DFT code: both charges' relaxations, the points of both curves, and the searches for lower electronic states (167 atoms): 189 s on one H100.", "HSE06 relaxation of the perfect supercell, and band edges in the primitive cell, in our DFT code (168 atoms): 27 s on one H200.", "HSE06 electron–phonon couplings with the band edges in our DFT code (167 atoms): 133 s on one H100.", "DD-r²SCAN in our DFT code: both charges' relaxations, the points of both curves, and the searches for lower electronic states (167 atoms): 252 s on one H100.", "DD-r²SCAN relaxation of the perfect supercell, and band edges in the primitive cell, in our DFT code (168 atoms): 17 s on one H200.", "HISS in our DFT code: both charges' relaxations, the points of both curves, and the searches for lower electronic states (167 atoms): 373 s on one H100.", "HISS relaxation of the perfect supercell, and band edges in the primitive cell, in our DFT code (168 atoms): 37 s on one H200.", "r²SCAN in our DFT code: both charges' relaxations, the points of both curves, and the searches for lower electronic states (167 atoms): 780 s on 32 vCPUs (AMD EPYC 9755).", "r²SCAN relaxation of the perfect supercell, and band edges in the primitive cell, in our DFT code (168 atoms): 12 s on 32 vCPUs (AMD EPYC)."]}